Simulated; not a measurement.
{"fragment": "CHCHCHC", "formula": "C4H3", "face": "Co(0001)", "about": "Part of a network of reactions for the thermal atomic layer deposition of Co on itself. The slab was cut from the crystal at rev-vdW-DF2's lattice (a = 2.478, c = 4.003 Å), and is 6.0 Å thick, with its lowest 50% of atoms held. It's a magnet in rev-vdW-DF2, with up to 1.7 μB on an atom, and the learned potentials that proposed its structures take no spin. In rev-vdW-DF2's tests of this slab with Cl, CO and an adatom, a finer k-mesh than the energies' moved an energy of adsorption by up to 0.02 eV (1.2%), a wider cell (where the site was the same) by 0.01 eV (0.7%), and more held layers by 0.02 eV (0.9%), where the percentages are of those energies' mean size. r²SCAN+rVV10 makes the clean slab a stronger magnet than rev-vdW-DF2 does (1.80 μB an atom against 1.67), and can stand apart on it: counted from CH₄ and H₂, it puts a C atom 0.67 eV higher, against at most 0.13 on the pure metals without spin.", "method": "Plane-wave PAW DFT. rev-vdW-DF2 made the structures and vibrations, from starts that learned potentials proposed, and r²SCAN+rVV10, optB88-vdW and RPBE are single points on those structures. optB88-vdW is close kin to rev-vdW-DF2, so their agreement shows little, and RPBE has no dispersion, so it binds large fragments too weakly. A star marks what is adsorbed. Each fragment is alone in its cell on a clean face, where a film that grows is crowded and rough. Energies are electronic, with no zero-point energy unless they say so. The slab is Co64, with its lowest 32 atoms held, in a cell of 0.85 nm² by 22.5 Å, with a dipole correction. Its k-mesh is 2×2 shifted for structures and 3×3 shifted for energies, which are extrapolated from a Gaussian smearing of 0.2 eV. Each energy had a search for lower electronic states. rev-vdW-DF2's also tested for a magnet, and the other methods have spin only where it found one. Free molecules and solids were relaxed in rev-vdW-DF2 too, in cells and meshes of their own, and each method has one cutoff for them and the slab. Atoms count as bonded within 1.22 times the sum of their covalent radii plus 0.1 Å, and hollows of different stacking aren't told apart. Wavenumbers are with the slab held still, so by the reduced mass the stretch of a bond to one of its atoms is too low, by up to about half where that atom is much the lighter.", "search": "The learned potential PET-MAD relaxed 112 starts, which were made by docking it at random sites. It then tried 64 changes to the lowest. Another learned potential relaxed 144 more starts. DFT relaxed 3 of the proposed structures.", "known_errors": ["Against 9 binding energies of H, O and small molecules on Ru, Rh and Ir, derived from measurements, the mean absolute error was 0.33 eV (29% of the mean size) in rev-vdW-DF2, 0.49 (43%) in r²SCAN+rVV10, 0.33 (29%) in optB88-vdW and 0.29 (25%) in RPBE. In rev-vdW-DF2, all of them were too strong. RPBE's error is mostly that of NH₃ and two alkanes, which it binds too weakly or not at all. In rev-vdW-DF2, 7 differences between them of over 0.2 eV (0.61 on average) were 25% off, and 100% had the right sign. So rev-vdW-DF2 missed our pass mark (0.2 eV and 25%, with differences under 50% off and 85% right in sign). Trends between faces are barely tested. No measured case had a halogen, a precursor or a large ligand, or was on Mo or a compound.", "A random 75 early fragments were searched again, about three times as hard and from another seed. In rev-vdW-DF2 that found a state over 0.1 eV lower (3% of a mean formation energy) in 6 of them, by at most 0.8 eV. The larger ones among them had had about 50 to 65 starts on PET-MAD, where later ones have 112."], "first_starts_that_became_something_else_on_PET-MAD": {"CHCCHC* + H*": 3, "CHCHCCH*": 2, "CCHCHC* + H*": 1, "cyclo[CCH(C)CH]* + H*": 1}, "formation_energy_eV": {"reaction": "4 CH4(g) → CHCHCHC* + 6.5 H2(g)", "rev-vdW-DF2": 4.13, "r²SCAN+rVV10": 5.07, "optB88-vdW": 4.29, "RPBE": 5.85, "range": "1.72 eV, 36% of their mean size (0.94 eV without RPBE)", "signs": "agree"}, "in_rev-vdW-DF2": {"bonded": "C to 3 Co (×2); C to 1 Co (×2)", "bonds_to_the_slab_Å": {"C1–Co(s)": [1.82, 1.91, 1.91], "C2–Co(s)": [2.15], "C4–Co(s)": [2.19], "C6–Co(s)": [1.95, 1.98, 2.01]}, "own_bonds_Å": {"C1–C2": 1.42, "C2–H3": 1.09, "C2–C4": 1.45, "C4–H5": 1.09, "C4–C6": 1.43, "C6–H7": 1.14}, "bader_charge_e": -0.96, "bader_charges_e": {"C1": -0.51, "C2": -0.08, "H3": 0.06, "C4": -0.07, "H5": 0.05, "C6": -0.45, "H7": 0.03}, "work_function_eV": {"clean": 5.21, "with_it": 4.61}, "d_band_centre_of_the_bonded_atoms_when_clean_eV": -1.39, "moment_of_the_cell_μB": {"clean": 106.89, "with_it": 103.57}, "largest_move_of_a_slab_atom_Å": 0.12, "wavenumbers_cm-1": "183 215 298 337 393 447 476 510 651 731 754 828 972 1058 1127 1174 1304 1346 2571 3038 3060", "poses_and_their_eV_above_it_on_the_structures_mesh": [["C to 3 Co (×2); C to 1 Co (×2)", 0.0], ["C to 3 Co (×2); C to 1 Co (×2)", 0.1], ["C to 3 Co; C to 1 Co (×2); C to 2 Co", 0.35]], "structure_Å": "C1 0.00 0.00 1.20; C2 0.50 1.02 2.05; H3 -0.11 1.60 2.75; C4 1.95 0.99 2.15; H5 2.47 1.54 2.93; C6 2.56 -0.07 1.40; H7 3.49 -0.52 1.88; Co(s) 0.08 1.49 0.01; Co(s) 1.33 -0.81 0.09; Co(s) -1.21 -0.75 0.06; Co(s) 2.56 1.46 0.10; Co(s) 3.81 -0.74 0.02"}, "run_times": ["a search for a fragment's poses with the learned potential PET-MAD (71 atoms): 486 s on 16 vCPUs (AMD EPYC).", "relaxations with a learned potential, and not DFT (71 atoms): 20 s on one shared H100.", "rev-vdW-DF2 relaxation of a slab, 4 runs (64 to 71 atoms): 82 to 442 s each on 16 vCPUs (AMD EPYC, Intel Xeon).", "rev-vdW-DF2 single point on a slab, with a search for lower electronic states, 3 runs (64 to 71 atoms): 138 to 294 s each on 16 vCPUs (AMD EPYC, Intel Xeon).", "r²SCAN+rVV10 single point on a slab, with a search for lower electronic states, 2 runs (64 to 71 atoms): 241 to 458 s each on 16 vCPUs (AMD EPYC).", "optB88-vdW single point on a slab, with a search for lower electronic states, 2 runs (64 to 71 atoms): 277 to 329 s each on 16 vCPUs (Intel Xeon).", "RPBE single point on a slab, with a search for lower electronic states, 2 runs (64 to 71 atoms): 124 to 298 s each on 16 vCPUs (AMD EPYC, Intel Xeon).", "rev-vdW-DF2 force constants of an adsorbate by finite differences in the DFT code, 2 runs (71 atoms): 413 to 577 s each on 16 vCPUs (AMD EPYC)."]}